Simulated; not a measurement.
{"formula": "Mg4Au5Zn", "space_group": "P4/mmm", "property": "electric field gradients and quadrupole couplings", "method": {"name": "r²SCAN", "program": "dft", "known_error": "In our tests on 74 crystals, 83 quadrupole couplings of various elements lay typically 10% from the measured ones, and within 25% four times in five, though small ones can be far off."}, "notes": ["Spin–orbit coupling is left out, which can move the gradients at and beside Au. In our tests it moved some heavy elements' by next to nothing, and Bi's in Bi₂Se₃ by over half."], "caution": "Some of these results are doubtful; see the notes after them.", "values": {"sites": null}, "structure": {"cell": {"a": 3.261, "c": 16.076}, "sites": [["Mg", "2g", 0, 0, 0.1021], ["Mg", "2g", 0, 0, 0.3062], ["Au", "1c", 0.5, 0.5, 0], ["Au", "2h", 0.5, 0.5, 0.2041], ["Au", "2h", 0.5, 0.5, 0.4071], ["Zn", "1b", 0, 0, 0.5]], "relaxed_in": "r²SCAN", "starting_structure": "a calculated one from the Alexandria database"}, "ground_state": {"method": "r²SCAN", "program": "dft", "energy_above_hull_meV_per_atom": 2, "magnetic_order": "none"}, "notes_on_the_results": {"notes": ["The gradients are for atoms at rest. Vzz is the tensor's principal value of largest size, in 10²¹ V/m², and η its asymmetry. C_Q is the size of eQVzz/h, for ¹⁹⁷Au, which has spin 3/2 and Q = +547 mb (Stone, IAEA, INDC(NDS)-0833, 2021). A site's number counts its element's sites in the structure's order. None is given as a value, since a gradient at Au didn't settle.", "The gradient at Au1 didn't settle, since its Vzz of about +0.61 changes by 0.29 on a coarser mesh of k-points.", "The gradient at Au2 didn't settle, since its Vzz of about −0.17 changes by 0.05 on a coarser mesh of k-points.", "At Au3, Vzz = −4.18 along c (towards a neighbouring Au) and η = 0, so ¹⁹⁷Au has C_Q = 55.3 MHz and its NQR line at 27.7 MHz.", "By Löwdin's projections, Au3's d orbitals hold 9.81 electrons, and dxy + dx²−y² − (dxz + dyz)/2 − dz² is 0.00, with z along the axis of Vzz. These counts move charge from anions to cations, so they compare only between sites with like neighbours, and to about 0.03 electron. A positive imbalance makes Vzz more positive, but uneven p orbitals, which aren't counted, often outweigh it.", "Vzz at other sites: Mg1 −0.02, Mg2 +0.05, Zn −0.52.", "At another element's site that isn't called unsure, a coarser mesh of k-points may change the gradient by up to a quarter, or by 0.04 × 10²¹ V/m² where it is small."]}, "run_times": {"this_property": ["r²SCAN single point with electric field gradients, 2 runs (10 atoms, 800 eV cutoff): 20 s (1,176 k-points) and 29 s (2,352 k-points) on 16 vCPUs (AMD EPYC).", "r²SCAN single point (10 atoms, 484 k-points): 23 s on 4 vCPUs (AMD EPYC).", "Together these used 15 vCPU-minutes."]}}